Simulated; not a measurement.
{"formula": "Cs2CaGeCl6", "space_group": "Fm-3m", "property": "effective masses", "method": {"name": "r²SCAN+rVV10 without spin–orbit coupling or phonons, as the bare bands' conductivity masses, averaged over each edge's carriers at 300 K", "program": "The DFT code and BoltzTraP2 26.3.1", "known_error": "In our tests against HSE06 with spin–orbit coupling, r²SCAN's mean masses were 8% off for the electrons of 12 semiconductors and 13% off for the holes of nine, which were mostly too light."}, "notes": ["The distance to the next band is the least at one k-point, among the states within 0.1 eV of the edge.", "The remaining notes are on the crystal's structure and ground state.", "The gap of a halide in r²SCAN+rVV10 is typically 25 to 35% too narrow, by our tests."], "values": {"electron_mass_mₑ": 0.69, "electron_density_of_states_mass_mₑ": 1.7, "effective_density_of_conduction_states_at_300_K_per_cm3": 5.4e+19, "conduction_bottom_at": "L", "distance_to_the_next_conduction_band_eV": 0.33, "hole_mass_mₑ": 1.5, "hole_density_of_states_mass_mₑ": 3.6, "effective_density_of_valence_states_at_300_K_per_cm3": 1.7e+20, "valence_top_at": "L", "distance_to_the_next_valence_band_eV": 1.24}, "structure": {"cell": {"a": 10.638}, "sites": [["Cs", "8c", 0.25, 0.25, 0.25], ["Ca", "4a", 0, 0, 0], ["Ge", "4b", 0.5, 0.5, 0.5], ["Cl", "24e", 0.2525, 0, 0]], "relaxed_in": "r²SCAN+rVV10", "starting_structure": "a calculated one from the Alexandria database"}, "ground_state": {"method": "r²SCAN+rVV10", "program": "dft", "energy_above_hull_meV_per_atom": 30, "magnetic_order": "none"}, "run_times": {"this_property": ["r²SCAN+rVV10 single point with band energies (10 atoms, 3×3×3 k-mesh, bands at 16 k-points): 9 s on 4 vCPUs (Intel Xeon).", "r²SCAN+rVV10 single point with band energies, 4 runs (10 atoms, 3×3×3 k-mesh): from 8 s (bands at 163 k-points) to 22 s (bands at 320 k-points) on 16 vCPUs (Intel Xeon), summing to 58 s.", "BoltzTraP2, band interpolation and Boltzmann transport (10 atoms, 4 bands, 235 irreducible k-points): 3 s on 4 vCPUs (Intel Xeon).", "Together these used 16 vCPU-minutes."]}}